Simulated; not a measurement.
{"series": "a molecule that passivates one dangling bond and frees an H atom (at H106, a dangling bond on Ge, backed by two Si and one Ge) in a stack of SiO₂ on relaxed Si₀.₇₅Ge₀.₂₅(001), by the molecule", "what_changes": "the molecule", "about": "These values are gathered from the members' own records, and the series may have further members that aren't given here. A pair of members is compared in the methods that have both. The methods disagree on it if two put it in opposite orders, each by more than any stated margin, and it's otherwise too close to tell if one is within that margin. Signs are counted likewise. A percentage is null where the mean size is within the margin. Agreement between methods doesn't show that they're right.", "quantities": [{"quantity": "the barrier from the start, in eV", "methods_and_checks": ["Plane-wave PAW DFT, with waves that fade out about a cutoff of 510 eV and end at 561, the one k-point (¼, ¼, ¼) and 0.01 eV of Gaussian smearing. A learned potential proposed each route, and r²SCAN and HSE06 each relaxed its ends and its elastic band, unless a member's note says otherwise. The other hybrids are single points on HSE06's path, and the other functionals on r²SCAN's. Each member has its own lowest route, so the partner atoms can differ, as well as what the series changes. A route has a start and an end. Each is this route's own local minimum, with the reactants or the products side by side, and their lowest form can lie well under it. A site alone was relaxed once from the clean stack's structure, with no search for lower forms. Against 10 measured activation energies of H₂'s reaction with dangling bonds and of the H's loss, with zero-point terms, HSE06 was 0.35 eV off on average (16% of their size). That missed our marks, but beat predicting no change between like cases. The others' mean misses were: HISS 0.36 eV (17%), r²SCAN 0.39 eV (18%). At the Si and Ge of a channel, its barriers counted from H₂ in the gas were on average 0.33 eV too low (21%), and its energies to free an H atom 0.48 eV too high (18%). Some of the measured barriers count from H₂ dissolved in the oxide, which could move that first error by 0.1 eV (6%) either way. Those are all in Si, SiGe, SiC or SiO₂, and no other material's, passivant's or step's energy was checked. On SiO₂ on relaxed Si₀.₇₅Ge₀.₂₅(001): The alloy's order has two planes of pure Si and two of half Ge in turn, which a trend with depth will follow."], "members": [{"member": "HCl", "note": "In HSE06 and r²SCAN the H that is given off ends bonded to Ge91 and Ge102, and not as a free atom. In HSE06 and r²SCAN the program warned that an end may lie above its minimum, which would make the barrier from it too low. In HSE06 the path from the start has to climb at least 0.87 eV out of a well past the top, which is more than its barrier. So no rate is given that way. In HSE06 the path passes a well of at least 0.87 eV, so it is more than one step, and only one of its tops was climbed. In HSE06 the path dips at least 0.56 eV under its start on that side of the top, so the barrier from that dip is higher. In HSE06 the path dips at least 0.67 eV under its end on that side of the top, so the barrier from that dip is higher. In r²SCAN the path from the start has to climb at least 0.85 eV out of a well past the top, which is more than its barrier. So no rate is given that way. In r²SCAN the path passes a well of at least 0.85 eV, so it is more than one step, and only one of its tops was climbed. In r²SCAN the path dips at least 0.54 eV under its start on that side of the top, so the barrier from that dip is higher. In r²SCAN the path dips at least 0.61 eV under its end on that side of the top, so the barrier from that dip is higher. In r²SCAN another route's end, with the products placed otherwise, lies 0.78 eV under this one's, so the barrier from there is that much higher.", "HSE06": 0.44, "HISS": 0.42, "LC-ωPBE": 0.46, "r²SCAN": 0.21, "r²SCAN+rVV10": 0.22, "RPBE": 0.18}, {"member": "HF", "note": "In HSE06 and r²SCAN the H that is given off ends bonded to Si90, and not as a free atom. In r²SCAN another route's end, with the products placed otherwise, lies 0.55 eV under this one's, so the barrier from there is that much higher.", "HSE06": 1.39, "HISS": 1.56, "LC-ωPBE": 1.64, "r²SCAN": 1.26, "r²SCAN+rVV10": 1.25, "RPBE": 1.25}, {"member": "H₂", "note": "In HSE06 and r²SCAN the H that is given off ends bonded to Si101, and not as a free atom. In HSE06 and r²SCAN the program warned that an end may lie above its minimum, which would make the barrier from it too low.", "HSE06": 1.24, "HISS": 1.35, "LC-ωPBE": 1.39, "r²SCAN": 1.27, "r²SCAN+rVV10": 1.26, "RPBE": 1.26}, {"member": "H₂O", "note": "In HSE06 and r²SCAN the H that is given off ends bonded to Si97, and not as a free atom. In HSE06 the program warned that an end may lie above its minimum, which would make the barrier from it too low.", "HSE06": 0.9, "HISS": 0.97, "LC-ωPBE": 0.96, "r²SCAN": 0.8, "r²SCAN+rVV10": 0.81, "RPBE": 0.78}], "agreement": {"margin": 0.05, "all methods": {"on_each_member's_sign": {"agree": 4, "disagree": 0}, "on_each_pair's_order": {"agree": 5, "disagree": 0, "too_close_to_tell": 1}}, "HISS against HSE06": {"on_each_member's_sign": {"agree": 4, "disagree": 0}, "on_each_pair's_order": {"agree": 6, "disagree": 0}, "mean_difference": 0.0825, "mean_absolute_difference_as_percent_of_the_mean_size": 9.3, "mean_absolute_difference_in_changes_between_members_as_percent_of_their_mean_size": 19.1}, "LC-ωPBE against HSE06": {"on_each_member's_sign": {"agree": 4, "disagree": 0}, "on_each_pair's_order": {"agree": 6, "disagree": 0}, "mean_difference": 0.12, "mean_absolute_difference_as_percent_of_the_mean_size": 12.1, "mean_absolute_difference_in_changes_between_members_as_percent_of_their_mean_size": 24.5}, "r²SCAN against HSE06": {"on_each_member's_sign": {"agree": 4, "disagree": 0}, "on_each_pair's_order": {"agree": 5, "disagree": 0, "too_close_to_tell": 1}, "mean_difference": -0.107, "mean_absolute_difference_as_percent_of_the_mean_size": 12.3, "mean_absolute_difference_in_changes_between_members_as_percent_of_their_mean_size": 25.4}, "r²SCAN+rVV10 against HSE06": {"on_each_member's_sign": {"agree": 4, "disagree": 0}, "on_each_pair's_order": {"agree": 5, "disagree": 0, "too_close_to_tell": 1}, "mean_difference": -0.107, "mean_absolute_difference_as_percent_of_the_mean_size": 11.8, "mean_absolute_difference_in_changes_between_members_as_percent_of_their_mean_size": 24.1}, "RPBE against HSE06": {"on_each_member's_sign": {"agree": 4, "disagree": 0}, "on_each_pair's_order": {"agree": 5, "disagree": 0, "too_close_to_tell": 1}, "mean_difference": -0.125, "mean_absolute_difference_as_percent_of_the_mean_size": 13.6, "mean_absolute_difference_in_changes_between_members_as_percent_of_their_mean_size": 27.0}}}, {"quantity": "the reverse barrier, in eV", "methods_and_checks": ["Plane-wave PAW DFT, with waves that fade out about a cutoff of 510 eV and end at 561, the one k-point (¼, ¼, ¼) and 0.01 eV of Gaussian smearing. A learned potential proposed each route, and r²SCAN and HSE06 each relaxed its ends and its elastic band, unless a member's note says otherwise. The other hybrids are single points on HSE06's path, and the other functionals on r²SCAN's. Each member has its own lowest route, so the partner atoms can differ, as well as what the series changes. A route has a start and an end. Each is this route's own local minimum, with the reactants or the products side by side, and their lowest form can lie well under it. A site alone was relaxed once from the clean stack's structure, with no search for lower forms. Against 10 measured activation energies of H₂'s reaction with dangling bonds and of the H's loss, with zero-point terms, HSE06 was 0.35 eV off on average (16% of their size). That missed our marks, but beat predicting no change between like cases. The others' mean misses were: HISS 0.36 eV (17%), r²SCAN 0.39 eV (18%). At the Si and Ge of a channel, its barriers counted from H₂ in the gas were on average 0.33 eV too low (21%), and its energies to free an H atom 0.48 eV too high (18%). Some of the measured barriers count from H₂ dissolved in the oxide, which could move that first error by 0.1 eV (6%) either way. Those are all in Si, SiGe, SiC or SiO₂, and no other material's, passivant's or step's energy was checked. On SiO₂ on relaxed Si₀.₇₅Ge₀.₂₅(001): The alloy's order has two planes of pure Si and two of half Ge in turn, which a trend with depth will follow."], "members": [{"member": "HCl", "note": "In HSE06 and r²SCAN the H that is given off ends bonded to Ge91 and Ge102, and not as a free atom. In HSE06 and r²SCAN the program warned that an end may lie above its minimum, which would make the barrier from it too low. In HSE06 the path from the start has to climb at least 0.87 eV out of a well past the top, which is more than its barrier. So no rate is given that way. In HSE06 the path passes a well of at least 0.87 eV, so it is more than one step, and only one of its tops was climbed. In HSE06 the path dips at least 0.56 eV under its start on that side of the top, so the barrier from that dip is higher. In HSE06 the path dips at least 0.67 eV under its end on that side of the top, so the barrier from that dip is higher. In r²SCAN the path from the start has to climb at least 0.85 eV out of a well past the top, which is more than its barrier. So no rate is given that way. In r²SCAN the path passes a well of at least 0.85 eV, so it is more than one step, and only one of its tops was climbed. In r²SCAN the path dips at least 0.54 eV under its start on that side of the top, so the barrier from that dip is higher. In r²SCAN the path dips at least 0.61 eV under its end on that side of the top, so the barrier from that dip is higher. In r²SCAN another route's end, with the products placed otherwise, lies 0.78 eV under this one's, so the barrier from there is that much higher.", "HSE06": 0.63, "HISS": 0.7, "LC-ωPBE": 0.68, "r²SCAN": 0.48, "r²SCAN+rVV10": 0.46, "RPBE": 0.29}, {"member": "HF", "note": "In HSE06 and r²SCAN the H that is given off ends bonded to Si90, and not as a free atom. In r²SCAN another route's end, with the products placed otherwise, lies 0.55 eV under this one's, so the barrier from there is that much higher.", "HSE06": 0.84, "HISS": 0.98, "LC-ωPBE": 1.09, "r²SCAN": 0.86, "r²SCAN+rVV10": 0.85, "RPBE": 0.73}, {"member": "H₂", "note": "In HSE06 and r²SCAN the H that is given off ends bonded to Si101, and not as a free atom. In HSE06 and r²SCAN the program warned that an end may lie above its minimum, which would make the barrier from it too low.", "HSE06": 0.48, "HISS": 0.54, "LC-ωPBE": 0.56, "r²SCAN": 0.52, "r²SCAN+rVV10": 0.51, "RPBE": 0.42}, {"member": "H₂O", "note": "In HSE06 and r²SCAN the H that is given off ends bonded to Si97, and not as a free atom. In HSE06 the program warned that an end may lie above its minimum, which would make the barrier from it too low.", "HSE06": 0.7, "HISS": 0.84, "LC-ωPBE": 0.87, "r²SCAN": 0.7, "r²SCAN+rVV10": 0.69, "RPBE": 0.59}, {"member": "NH₃", "note": "In HSE06 and r²SCAN the step between the relaxed ends differs from its name, as Ge102–N213 is bonded at both ends. In HSE06 and r²SCAN the H that is given off ends bonded to Si90, and not as a free atom.", "HSE06": 0.05, "HISS": 0.12, "LC-ωPBE": 0.14, "r²SCAN": 0.04, "r²SCAN+rVV10": 0.04, "RPBE": 0.0}], "agreement": {"margin": 0.05, "all methods": {"on_each_member's_sign": {"agree": 4, "disagree": 0, "too_close_to_tell": 1}, "on_each_pair's_order": {"agree": 9, "disagree": 1}}, "HISS against HSE06": {"on_each_member's_sign": {"agree": 4, "disagree": 0, "too_close_to_tell": 1}, "on_each_pair's_order": {"agree": 10, "disagree": 0}, "mean_difference": 0.096, "mean_absolute_difference_as_percent_of_the_mean_size": 17.8, "mean_absolute_difference_in_changes_between_members_as_percent_of_their_mean_size": 12.8}, "LC-ωPBE against HSE06": {"on_each_member's_sign": {"agree": 4, "disagree": 0, "too_close_to_tell": 1}, "on_each_pair's_order": {"agree": 10, "disagree": 0}, "mean_difference": 0.128, "mean_absolute_difference_as_percent_of_the_mean_size": 23.7, "mean_absolute_difference_in_changes_between_members_as_percent_of_their_mean_size": 27.2}, "r²SCAN against HSE06": {"on_each_member's_sign": {"agree": 4, "disagree": 0, "too_close_to_tell": 1}, "on_each_pair's_order": {"agree": 9, "disagree": 0, "too_close_to_tell": 1}, "mean_difference": -0.02, "mean_absolute_difference_as_percent_of_the_mean_size": 8.1, "mean_absolute_difference_in_changes_between_members_as_percent_of_their_mean_size": 22.8}, "r²SCAN+rVV10 against HSE06": {"on_each_member's_sign": {"agree": 4, "disagree": 0, "too_close_to_tell": 1}, "on_each_pair's_order": {"agree": 9, "disagree": 0, "too_close_to_tell": 1}, "mean_difference": -0.03, "mean_absolute_difference_as_percent_of_the_mean_size": 8.5, "mean_absolute_difference_in_changes_between_members_as_percent_of_their_mean_size": 23.3}, "RPBE against HSE06": {"on_each_member's_sign": {"agree": 4, "disagree": 0, "too_close_to_tell": 1}, "on_each_pair's_order": {"agree": 9, "disagree": 1}, "mean_difference": -0.134, "mean_absolute_difference_as_percent_of_the_mean_size": 24.8, "mean_absolute_difference_in_changes_between_members_as_percent_of_their_mean_size": 35.0}}}, {"quantity": "the reaction energy, in eV", "methods_and_checks": ["Plane-wave PAW DFT, with waves that fade out about a cutoff of 510 eV and end at 561, the one k-point (¼, ¼, ¼) and 0.01 eV of Gaussian smearing. A learned potential proposed each route, and r²SCAN and HSE06 each relaxed its ends and its elastic band, unless a member's note says otherwise. The other hybrids are single points on HSE06's path, and the other functionals on r²SCAN's. Each member has its own lowest route, so the partner atoms can differ, as well as what the series changes. A route has a start and an end. Each is this route's own local minimum, with the reactants or the products side by side, and their lowest form can lie well under it. A site alone was relaxed once from the clean stack's structure, with no search for lower forms. Against 10 measured activation energies of H₂'s reaction with dangling bonds and of the H's loss, with zero-point terms, HSE06 was 0.35 eV off on average (16% of their size). That missed our marks, but beat predicting no change between like cases. The others' mean misses were: HISS 0.36 eV (17%), r²SCAN 0.39 eV (18%). At the Si and Ge of a channel, its barriers counted from H₂ in the gas were on average 0.33 eV too low (21%), and its energies to free an H atom 0.48 eV too high (18%). Some of the measured barriers count from H₂ dissolved in the oxide, which could move that first error by 0.1 eV (6%) either way. Those are all in Si, SiGe, SiC or SiO₂, and no other material's, passivant's or step's energy was checked. On SiO₂ on relaxed Si₀.₇₅Ge₀.₂₅(001): The alloy's order has two planes of pure Si and two of half Ge in turn, which a trend with depth will follow."], "members": [{"member": "HCl", "note": "In HSE06 and r²SCAN the H that is given off ends bonded to Ge91 and Ge102, and not as a free atom. In HSE06 and r²SCAN the program warned that an end may lie above its minimum, which would make the barrier from it too low. In HSE06 the path from the start has to climb at least 0.87 eV out of a well past the top, which is more than its barrier. So no rate is given that way. In HSE06 the path passes a well of at least 0.87 eV, so it is more than one step, and only one of its tops was climbed. In HSE06 the path dips at least 0.56 eV under its start on that side of the top, so the barrier from that dip is higher. In HSE06 the path dips at least 0.67 eV under its end on that side of the top, so the barrier from that dip is higher. In r²SCAN the path from the start has to climb at least 0.85 eV out of a well past the top, which is more than its barrier. So no rate is given that way. In r²SCAN the path passes a well of at least 0.85 eV, so it is more than one step, and only one of its tops was climbed. In r²SCAN the path dips at least 0.54 eV under its start on that side of the top, so the barrier from that dip is higher. In r²SCAN the path dips at least 0.61 eV under its end on that side of the top, so the barrier from that dip is higher. In r²SCAN another route's end, with the products placed otherwise, lies 0.78 eV under this one's, so the barrier from there is that much higher.", "HSE06": -0.2, "HISS": -0.28, "LC-ωPBE": -0.22, "r²SCAN": -0.27, "r²SCAN+rVV10": -0.24, "RPBE": -0.11}, {"member": "HF", "note": "In HSE06 and r²SCAN the H that is given off ends bonded to Si90, and not as a free atom. In r²SCAN another route's end, with the products placed otherwise, lies 0.55 eV under this one's, so the barrier from there is that much higher.", "HSE06": 0.55, "HISS": 0.58, "LC-ωPBE": 0.55, "r²SCAN": 0.39, "r²SCAN+rVV10": 0.4, "RPBE": 0.51}, {"member": "H₂", "note": "In HSE06 and r²SCAN the H that is given off ends bonded to Si101, and not as a free atom. In HSE06 and r²SCAN the program warned that an end may lie above its minimum, which would make the barrier from it too low.", "HSE06": 0.77, "HISS": 0.81, "LC-ωPBE": 0.83, "r²SCAN": 0.75, "r²SCAN+rVV10": 0.76, "RPBE": 0.84}, {"member": "H₂O", "note": "In HSE06 and r²SCAN the H that is given off ends bonded to Si97, and not as a free atom. In HSE06 the program warned that an end may lie above its minimum, which would make the barrier from it too low.", "HSE06": 0.2, "HISS": 0.13, "LC-ωPBE": 0.09, "r²SCAN": 0.1, "r²SCAN+rVV10": 0.13, "RPBE": 0.19}], "agreement": {"margin": 0.05, "all methods": {"on_each_member's_sign": {"agree": 4, "disagree": 0}, "on_each_pair's_order": {"agree": 6, "disagree": 0}}, "HISS against HSE06": {"on_each_member's_sign": {"agree": 4, "disagree": 0}, "on_each_pair's_order": {"agree": 6, "disagree": 0}, "mean_difference": -0.02, "mean_absolute_difference_as_percent_of_the_mean_size": 12.8, "mean_absolute_difference_in_changes_between_members_as_percent_of_their_mean_size": 14.1}, "LC-ωPBE against HSE06": {"on_each_member's_sign": {"agree": 4, "disagree": 0}, "on_each_pair's_order": {"agree": 6, "disagree": 0}, "mean_difference": -0.0175, "mean_absolute_difference_as_percent_of_the_mean_size": 11.0, "mean_absolute_difference_in_changes_between_members_as_percent_of_their_mean_size": 16.3}, "r²SCAN against HSE06": {"on_each_member's_sign": {"agree": 4, "disagree": 0}, "on_each_pair's_order": {"agree": 6, "disagree": 0}, "mean_difference": -0.0875, "mean_absolute_difference_as_percent_of_the_mean_size": 20.3, "mean_absolute_difference_in_changes_between_members_as_percent_of_their_mean_size": 13.8}, "r²SCAN+rVV10 against HSE06": {"on_each_member's_sign": {"agree": 4, "disagree": 0}, "on_each_pair's_order": {"agree": 6, "disagree": 0}, "mean_difference": -0.0675, "mean_absolute_difference_as_percent_of_the_mean_size": 15.7, "mean_absolute_difference_in_changes_between_members_as_percent_of_their_mean_size": 13.8}, "RPBE against HSE06": {"on_each_member's_sign": {"agree": 4, "disagree": 0}, "on_each_pair's_order": {"agree": 6, "disagree": 0}, "mean_difference": 0.0275, "mean_absolute_difference_as_percent_of_the_mean_size": 12.2, "mean_absolute_difference_in_changes_between_members_as_percent_of_their_mean_size": 14.4}}}, {"quantity": "the top's height over the separated reactants, with the site neutral, any molecule in the gas and any carrier at the band edge of Si₀.₇₅Ge₀.₂₅, in eV", "methods_and_checks": ["Plane-wave PAW DFT, with waves that fade out about a cutoff of 510 eV and end at 561, the one k-point (¼, ¼, ¼) and 0.01 eV of Gaussian smearing. A learned potential proposed each route, and r²SCAN and HSE06 each relaxed its ends and its elastic band, unless a member's note says otherwise. The other hybrids are single points on HSE06's path, and the other functionals on r²SCAN's. Each member has its own lowest route, so the partner atoms can differ, as well as what the series changes. A route has a start and an end. Each is this route's own local minimum, with the reactants or the products side by side, and their lowest form can lie well under it. A site alone was relaxed once from the clean stack's structure, with no search for lower forms. Against 10 measured activation energies of H₂'s reaction with dangling bonds and of the H's loss, with zero-point terms, HSE06 was 0.35 eV off on average (16% of their size). That missed our marks, but beat predicting no change between like cases. The others' mean misses were: HISS 0.36 eV (17%), r²SCAN 0.39 eV (18%). At the Si and Ge of a channel, its barriers counted from H₂ in the gas were on average 0.33 eV too low (21%), and its energies to free an H atom 0.48 eV too high (18%). Some of the measured barriers count from H₂ dissolved in the oxide, which could move that first error by 0.1 eV (6%) either way. Those are all in Si, SiGe, SiC or SiO₂, and no other material's, passivant's or step's energy was checked. On SiO₂ on relaxed Si₀.₇₅Ge₀.₂₅(001): The alloy's order has two planes of pure Si and two of half Ge in turn, which a trend with depth will follow."], "members": [{"member": "HCl", "note": "In HSE06 and r²SCAN the H that is given off ends bonded to Ge91 and Ge102, and not as a free atom. In HSE06 and r²SCAN the program warned that an end may lie above its minimum, which would make the barrier from it too low. In HSE06 the path from the start has to climb at least 0.87 eV out of a well past the top, which is more than its barrier. So no rate is given that way. In HSE06 the path passes a well of at least 0.87 eV, so it is more than one step, and only one of its tops was climbed. In HSE06 the path dips at least 0.56 eV under its start on that side of the top, so the barrier from that dip is higher. In HSE06 the path dips at least 0.67 eV under its end on that side of the top, so the barrier from that dip is higher. In r²SCAN the path from the start has to climb at least 0.85 eV out of a well past the top, which is more than its barrier. So no rate is given that way. In r²SCAN the path passes a well of at least 0.85 eV, so it is more than one step, and only one of its tops was climbed. In r²SCAN the path dips at least 0.54 eV under its start on that side of the top, so the barrier from that dip is higher. In r²SCAN the path dips at least 0.61 eV under its end on that side of the top, so the barrier from that dip is higher. In r²SCAN another route's end, with the products placed otherwise, lies 0.78 eV under this one's, so the barrier from there is that much higher.", "HSE06": 1.48, "HISS": 1.46, "LC-ωPBE": 1.56, "r²SCAN": 1.04, "r²SCAN+rVV10": 0.75, "RPBE": 1.75}, {"member": "HF", "note": "In HSE06 and r²SCAN the H that is given off ends bonded to Si90, and not as a free atom. In r²SCAN another route's end, with the products placed otherwise, lies 0.55 eV under this one's, so the barrier from there is that much higher.", "HSE06": 1.34, "HISS": 1.49, "LC-ωPBE": 1.62, "r²SCAN": 1.04, "r²SCAN+rVV10": 0.88, "RPBE": 1.41}, {"member": "H₂", "note": "In HSE06 and r²SCAN the H that is given off ends bonded to Si101, and not as a free atom. In HSE06 and r²SCAN the program warned that an end may lie above its minimum, which would make the barrier from it too low.", "HSE06": 1.3, "HISS": 1.39, "LC-ωPBE": 1.46, "r²SCAN": 1.27, "r²SCAN+rVV10": 1.17, "RPBE": 1.47}, {"member": "H₂O", "note": "In HSE06 and r²SCAN the H that is given off ends bonded to Si97, and not as a free atom. In HSE06 the program warned that an end may lie above its minimum, which would make the barrier from it too low.", "HSE06": 1.18, "HISS": 1.27, "LC-ωPBE": 1.32, "r²SCAN": 0.88, "r²SCAN+rVV10": 0.68, "RPBE": 1.41}, {"member": "NH₃", "note": "In HSE06 and r²SCAN the step between the relaxed ends differs from its name, as Ge102–N213 is bonded at both ends. In HSE06 and r²SCAN the H that is given off ends bonded to Si90, and not as a free atom.", "HSE06": 1.28, "HISS": 1.36, "LC-ωPBE": 1.42, "r²SCAN": 0.98, "r²SCAN+rVV10": 0.72, "RPBE": 1.66}], "agreement": {"margin": 0.05, "all methods": {"on_each_member's_sign": {"agree": 5, "disagree": 0}, "on_each_pair's_order": {"agree": 2, "disagree": 5, "too_close_to_tell": 3}}, "HISS against HSE06": {"on_each_member's_sign": {"agree": 5, "disagree": 0}, "on_each_pair's_order": {"agree": 7, "disagree": 0, "too_close_to_tell": 3}, "mean_difference": 0.078, "mean_absolute_difference_as_percent_of_the_mean_size": 6.5, "mean_absolute_difference_in_changes_between_members_as_percent_of_their_mean_size": 53.0}, "LC-ωPBE against HSE06": {"on_each_member's_sign": {"agree": 5, "disagree": 0}, "on_each_pair's_order": {"agree": 7, "disagree": 1, "too_close_to_tell": 2}, "mean_difference": 0.16, "mean_absolute_difference_as_percent_of_the_mean_size": 12.2, "mean_absolute_difference_in_changes_between_members_as_percent_of_their_mean_size": 63.6}, "r²SCAN against HSE06": {"on_each_member's_sign": {"agree": 5, "disagree": 0}, "on_each_pair's_order": {"agree": 6, "disagree": 1, "too_close_to_tell": 3}, "mean_difference": -0.274, "mean_absolute_difference_as_percent_of_the_mean_size": 20.8, "mean_absolute_difference_in_changes_between_members_as_percent_of_their_mean_size": 124.2}, "r²SCAN+rVV10 against HSE06": {"on_each_member's_sign": {"agree": 5, "disagree": 0}, "on_each_pair's_order": {"agree": 4, "disagree": 2, "too_close_to_tell": 4}, "mean_difference": -0.476, "mean_absolute_difference_as_percent_of_the_mean_size": 36.2, "mean_absolute_difference_in_changes_between_members_as_percent_of_their_mean_size": 197.0}, "RPBE against HSE06": {"on_each_member's_sign": {"agree": 5, "disagree": 0}, "on_each_pair's_order": {"agree": 6, "disagree": 1, "too_close_to_tell": 3}, "mean_difference": 0.224, "mean_absolute_difference_as_percent_of_the_mean_size": 17.0, "mean_absolute_difference_in_changes_between_members_as_percent_of_their_mean_size": 109.1}}}, {"quantity": "the reaction energy between the separated reactants and products, in eV", "methods_and_checks": ["Plane-wave PAW DFT, with waves that fade out about a cutoff of 510 eV and end at 561, the one k-point (¼, ¼, ¼) and 0.01 eV of Gaussian smearing. A learned potential proposed each route, and r²SCAN and HSE06 each relaxed its ends and its elastic band, unless a member's note says otherwise. The other hybrids are single points on HSE06's path, and the other functionals on r²SCAN's. Each member has its own lowest route, so the partner atoms can differ, as well as what the series changes. A route has a start and an end. Each is this route's own local minimum, with the reactants or the products side by side, and their lowest form can lie well under it. A site alone was relaxed once from the clean stack's structure, with no search for lower forms. Against 10 measured activation energies of H₂'s reaction with dangling bonds and of the H's loss, with zero-point terms, HSE06 was 0.35 eV off on average (16% of their size). That missed our marks, but beat predicting no change between like cases. The others' mean misses were: HISS 0.36 eV (17%), r²SCAN 0.39 eV (18%). At the Si and Ge of a channel, its barriers counted from H₂ in the gas were on average 0.33 eV too low (21%), and its energies to free an H atom 0.48 eV too high (18%). Some of the measured barriers count from H₂ dissolved in the oxide, which could move that first error by 0.1 eV (6%) either way. Those are all in Si, SiGe, SiC or SiO₂, and no other material's, passivant's or step's energy was checked. On SiO₂ on relaxed Si₀.₇₅Ge₀.₂₅(001): The alloy's order has two planes of pure Si and two of half Ge in turn, which a trend with depth will follow."], "members": [{"member": "HCl", "note": "In HSE06 and r²SCAN the H that is given off ends bonded to Ge91 and Ge102, and not as a free atom. In HSE06 and r²SCAN the program warned that an end may lie above its minimum, which would make the barrier from it too low. In HSE06 the path from the start has to climb at least 0.87 eV out of a well past the top, which is more than its barrier. So no rate is given that way. In HSE06 the path passes a well of at least 0.87 eV, so it is more than one step, and only one of its tops was climbed. In HSE06 the path dips at least 0.56 eV under its start on that side of the top, so the barrier from that dip is higher. In HSE06 the path dips at least 0.67 eV under its end on that side of the top, so the barrier from that dip is higher. In r²SCAN the path from the start has to climb at least 0.85 eV out of a well past the top, which is more than its barrier. So no rate is given that way. In r²SCAN the path passes a well of at least 0.85 eV, so it is more than one step, and only one of its tops was climbed. In r²SCAN the path dips at least 0.54 eV under its start on that side of the top, so the barrier from that dip is higher. In r²SCAN the path dips at least 0.61 eV under its end on that side of the top, so the barrier from that dip is higher. In r²SCAN another route's end, with the products placed otherwise, lies 0.78 eV under this one's, so the barrier from there is that much higher.", "HSE06": 1.27, "HISS": 1.14, "LC-ωPBE": 1.13, "r²SCAN": 1.16, "r²SCAN+rVV10": 0.93, "RPBE": 1.81}, {"member": "HF", "note": "In HSE06 and r²SCAN the H that is given off ends bonded to Si90, and not as a free atom. In r²SCAN another route's end, with the products placed otherwise, lies 0.55 eV under this one's, so the barrier from there is that much higher.", "HSE06": 1.1, "HISS": 1.02, "LC-ωPBE": 0.92, "r²SCAN": 0.98, "r²SCAN+rVV10": 0.9, "RPBE": 1.3}, {"member": "H₂", "note": "In HSE06 and r²SCAN the H that is given off ends bonded to Si101, and not as a free atom. In HSE06 and r²SCAN the program warned that an end may lie above its minimum, which would make the barrier from it too low.", "HSE06": 1.27, "HISS": 1.19, "LC-ωPBE": 1.12, "r²SCAN": 1.36, "r²SCAN+rVV10": 1.33, "RPBE": 1.51}], "agreement": {"margin": 0.05, "all methods": {"on_each_member's_sign": {"agree": 3, "disagree": 0}, "on_each_pair's_order": {"agree": 1, "disagree": 1, "too_close_to_tell": 1}}, "HISS against HSE06": {"on_each_member's_sign": {"agree": 3, "disagree": 0}, "on_each_pair's_order": {"agree": 2, "disagree": 0, "too_close_to_tell": 1}, "mean_difference": -0.0967, "mean_absolute_difference_as_percent_of_the_mean_size": 8.0, "mean_absolute_difference_in_changes_between_members_as_percent_of_their_mean_size": 29.4}, "LC-ωPBE against HSE06": {"on_each_member's_sign": {"agree": 3, "disagree": 0}, "on_each_pair's_order": {"agree": 2, "disagree": 0, "too_close_to_tell": 1}, "mean_difference": -0.157, "mean_absolute_difference_as_percent_of_the_mean_size": 12.9, "mean_absolute_difference_in_changes_between_members_as_percent_of_their_mean_size": 23.5}, "r²SCAN against HSE06": {"on_each_member's_sign": {"agree": 3, "disagree": 0}, "on_each_pair's_order": {"agree": 2, "disagree": 0, "too_close_to_tell": 1}, "mean_difference": -0.0467, "mean_absolute_difference_as_percent_of_the_mean_size": 8.8, "mean_absolute_difference_in_changes_between_members_as_percent_of_their_mean_size": 123.5}, "r²SCAN+rVV10 against HSE06": {"on_each_member's_sign": {"agree": 3, "disagree": 0}, "on_each_pair's_order": {"agree": 1, "disagree": 0, "too_close_to_tell": 2}, "mean_difference": -0.16, "mean_absolute_difference_as_percent_of_the_mean_size": 16.5, "mean_absolute_difference_in_changes_between_members_as_percent_of_their_mean_size": 235.3}, "RPBE against HSE06": {"on_each_member's_sign": {"agree": 3, "disagree": 0}, "on_each_pair's_order": {"agree": 2, "disagree": 0, "too_close_to_tell": 1}, "mean_difference": 0.327, "mean_absolute_difference_as_percent_of_the_mean_size": 26.9, "mean_absolute_difference_in_changes_between_members_as_percent_of_their_mean_size": 200.0}}}]}